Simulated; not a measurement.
{"formula": "Mg3Sn(CO3)4", "space_group": "R32", "property": "electric field gradients and quadrupole couplings", "method": {"name": "r²SCAN", "program": "dft", "known_error": "In our tests on 74 crystals, 83 quadrupole couplings of various elements lay typically 10% from the measured ones, and within 25% four times in five, though small ones can be far off."}, "notes": ["The gradients are for atoms at rest. Vzz is the tensor's principal value of largest size. A coupling is the size of eQVzz/h, for the isotope's tabulated quadrupole moment Q (Stone, IAEA, INDC(NDS)-0833, 2021). A site's number counts its element's sites in the structure's order.", "Spin–orbit coupling is left out, which can move the gradients at and beside Sn. In our tests it moved some heavy elements' by next to nothing, and Bi's in Bi₂Se₃ by over half.", "The remaining notes are on the crystal's structure and ground state.", "The gap in r²SCAN is typically 20 to 30% too narrow, by our tests.", "With spin–orbit coupling a gap in r²SCAN is usually too narrow, so it needn't be nearer the real one than the gap without."], "caution": "Some of these results are doubtful; see the notes after them.", "values": {"sites": {"Mg": {"Vzz_1e21_V_per_m2": 0.38, "asymmetry": 0.13, "Vzz_axis": "at 73° to its shortest bond (to O)", "isotope": "25Mg", "quadrupole_coupling_size_MHz": 1.83, "highest_NQR_line_MHz": 0.547}, "Sn": {"Vzz_1e21_V_per_m2": -4.18, "asymmetry": 0.0}, "C1": {"Vzz_1e21_V_per_m2": 3.2, "asymmetry": 0.0}, "C2": {"Vzz_1e21_V_per_m2": 2.89, "asymmetry": 0.05}, "O1": {"Vzz_1e21_V_per_m2": 12.4, "asymmetry": 0.88, "isotope": "17O", "quadrupole_coupling_size_MHz": 7.69, "highest_NQR_line_MHz": 2.07}, "O2": {"Vzz_1e21_V_per_m2": -13.1, "asymmetry": 0.99, "isotope": "17O", "quadrupole_coupling_size_MHz": 8.11, "highest_NQR_line_MHz": 2.15}, "O3": {"Vzz_1e21_V_per_m2": -12.2, "asymmetry": 0.98, "isotope": "17O", "quadrupole_coupling_size_MHz": 7.56, "highest_NQR_line_MHz": 2.01}}}, "structure": {"cell": {"a": 9.58, "c": 7.885}, "sites": [["Mg", "9d", 0.5465, 0, 0], ["Sn", "3a", 0, 0, 0], ["C", "3b", 0, 0, 0.5], ["C", "9e", 0.4536, 0, 0.5], ["O", "9e", 0.5884, 0, 0.5], ["O", "9e", 0.8655, 0, 0.5], ["O", "18f", 0.0113, 0.2122, 0.1902]], "relaxed_in": "r²SCAN", "starting_structure": "a calculated one from the Alexandria database"}, "ground_state": {"method": "r²SCAN", "program": "dft", "energy_above_hull_meV_per_atom": 59, "magnetic_order": "none"}, "notes_on_the_results": {"notes": ["Among the atoms of Mg, Vzz lies along 3 different directions.", "Where the asymmetry is near 1, Vzz's sign and axis say little."]}, "run_times": {"this_property": ["r²SCAN single point with electric field gradients (20 atoms, 176 k-points): 14 s on 4 vCPUs (AMD EPYC)."]}}